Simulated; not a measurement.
{"formula": "YInO3", "space_group": "P6_3/mmc", "property": "dielectric response", "method": {"name": "r²SCAN perturbation theory, at 0 K", "program": "dft", "known_error": "In our tests against measurements, in r²SCAN, electronic permittivities of main-group and closed-shell compounds were typically 4% too high (65 crystals)."}, "notes": ["The indices and the reflectance, at normal incidence, hold well below the gap and above the vibrations, and the polarisability is by Clausius and Mossotti's relation. A single permittivity is a mean over directions, and the single index and the reflectance follow from the mean electronic permittivity. The principal indices are listed lowest first, and the birefringence is their spread.", "Tensors have x along a and y in the plane of a and b, and a Born tensor is that of the atom at its site's listed position, with a row for each direction of the field. An element's sites are numbered in the structure's order.", "The listed frequencies are harmonic, at Γ and transverse, with each degenerate set given once, and a negative one is imaginary. Stability away from Γ wasn't calculated.", "The remaining notes are on the crystal's structure and ground state.", "The gap in r²SCAN is typically 20 to 30% too narrow, by our tests."], "caution": "Some of these results are doubtful; see the notes after them.", "structure": {"cell": {"a": 3.639, "c": 12.33}, "sites": [["Y", "2a", 0, 0, 0], ["In", "2c", "1/3", "2/3", 0.25], ["O", "2b", 0, 0, 0.25], ["O", "4f", "1/3", "2/3", 0.0789]], "relaxed_in": "r²SCAN", "starting_structure": "a calculated one from the Alexandria database"}, "values": {"static_permittivity": null, "electronic_permittivity": 4.01, "ionic_permittivity": null, "refractive_index": 2.0, "principal_refractive_indices": [1.994, 2.005, 2.005], "birefringence": 0.011, "reflectance_below_the_gap": 0.111, "electronic_polarisability_Å3_per_formula_unit": 8.45, "static_permittivity_tensor": null, "electronic_permittivity_tensor": [[4.02, 0, 0], [0, 4.02, 0], [0, 0, 3.98]], "born_charges_e": [{"site": "Y", "mean": 3.84, "tensor": [[4.08, 0, 0], [0, 4.08, 0], [0, 0, 3.35]]}, {"site": "In", "mean": 3.09, "tensor": [[2.94, 0, 0], [0, 2.94, 0], [0, 0, 3.39]]}, {"site": "O1", "mean": -2.15, "tensor": [[-2.33, 0, 0], [0, -2.33, 0], [0, 0, -1.79]]}, {"site": "O2", "mean": -2.39, "tensor": [[-2.34, 0, 0], [0, -2.34, 0], [0, 0, -2.47]]}], "infrared_active_frequencies_cm-1": [-32, 110, 287, 296, 498, 523], "permittivity_that_each_adds": null, "other_optical_frequencies_cm-1": [80, 83, 131, 162, 297, 311, 383, 386, 524, 603, 604, 633], "highest_polar_longitudinal_frequency_cm-1": 629}, "measured": ["Measured on YInO3 (P63cm): highest zone-centre phonon 611 cm⁻¹ (powder, 295 K, Raman)."], "ground_state": {"method": "r²SCAN", "program": "dft", "energy_above_hull_meV_per_atom": 26, "magnetic_order": "none"}, "notes_on_the_results": {"notes": ["The static permittivity is too unsure to count as a result. A polar vibration, at 32i cm⁻¹, is too near zero to tell whether the crystal would distort, since for such a vibration a real frequency under 33 cm⁻¹ can't be told from an imaginary one. From the electrons and the real vibrations alone, the static permittivity would be 12.7 in the plane of a and b and 6.71 along c, with a mean of 10.7. That leaves out a polar vibration that came out imaginary or at zero, so a real crystal's value may be far higher for a field along that vibration's dipole.", "The lowest optical vibration's kinetic energy is 64% O and 34% Y, and the highest one's 91% O.", "By site, the lowest vibration's kinetic energy is 61% O1 and 34% Y.", "The structure's symmetry forbids piezoelectricity.", "The remaining notes are on the crystal's structure and ground state.", "Another structure of this formula, a measured one (COD 4031663) in space group P6_3cm, lies 22 meV per atom below the crystal."]}, "run_times": {"this_property": ["r²SCAN DFPT Γ-point phonons, permittivity and Born charges with their ground state (10 atoms, 192 k-points, further k-points of its own for the field's response): 27 s on 16 vCPUs (Intel Xeon)."]}}